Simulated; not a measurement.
{"formula": "Ca8ZnIn2", "space_group": "C2/m", "property": "plasma frequency and Fermi velocity", "method": {"name": "r²SCAN", "program": "The DFT code and BoltzTraP2 26.3.1", "known_error": "In our tests on 28 metals, its plasma frequencies missed the measured ones by 13% in the median and were mostly too high, most of all in the magnets Fe and FeSn, at 1.7 and 2.6 times the measured."}, "notes": ["BoltzTraP2 interpolated the bands from 3740 irreducible k-points. The sums over the Fermi surface are at 300 K, without spin–orbit coupling. The plasma frequency is Drude's, unscreened. All electrons are taken to have one mean free path λ, which isn't calculated. Correlations that make electrons heavier are left out.", "These are the figures of the magnetic order that is given, and can change much with that order."], "caution": "The crystal's structure or ground state is in some doubt; see the notes after the results.", "structure": {"cell": {"a": 18.936, "b": 5.448, "c": 7.463, "beta": 110.04}, "sites": [["Ca", "4i", 0.0977, 0, 0.4376], ["Ca", "4i", 0.1607, 0, 0.9525], ["Ca", "4i", 0.2969, 0, 0.7059], ["Ca", "4i", 0.4763, 0, 0.2133], ["Zn", "2a", 0, 0, 0], ["In", "4i", 0.3209, 0, 0.3018]], "relaxed_in": "r²SCAN", "starting_structure": "a calculated one from the Alexandria database"}, "values": {"plasma_frequency_eV": 1.62, "rms_fermi_velocity_1e5_m_per_s": 3.04, "resistivity_times_mean_free_path_1e-16_ohm_m2": 63.0, "lowest_plasma_frequency_eV": 1.34, "highest_plasma_frequency_eV": 1.92, "resistivity_times_mean_free_path_along_best_axis_1e-16_ohm_m2": 49.0, "resistivity_times_mean_free_path_along_worst_axis_1e-16_ohm_m2": 82.2, "spin_polarisation_of_current_percent": 71}, "ground_state": {"method": "r²SCAN", "program": "dft", "energy_above_hull_meV_per_atom": 10, "magnetic_order": "ferrimagnetic"}, "notes_on_the_results": {"notes": ["The plasma frequency is 1.92 eV at 4° from c, 1.55 along b and 1.34 at 4° from the normal to the bc plane, with a root mean square of 1.62.", "The resistivity times λ is 49.0 × 10⁻¹⁶ Ω m² at 9° from c, 66.4 along b and 82.2 at 9° from the normal to the bc plane, with a harmonic mean of 63.0.", "The mean plasma frequency is 0.62 eV for the spin of the positive moments and 1.50 eV for the spin of the negative moments, which add in squares. In these sums the two spins have 0.06 and 0.29 states per eV and atom, with root-mean-square velocities of 2.73 and 3.11 × 10⁵ m/s. With one relaxation time, the current's spin polarisation is 71%, in favour of the spin of the negative moments.", "The remaining notes are on the crystal's structure and ground state.", "DFT often gives a metal weak moments that the real one lacks, so this one's may not be real."]}, "run_times": {"this_property": ["r²SCAN single point with band energies, 11 runs (11 atoms, 243 k-points, spin-polarised): from 75 s (bands at 70 k-points) to 2.8 min (bands at 1,214 k-points) on 16 vCPUs (AMD EPYC), summing to 20 min.", "BoltzTraP2, band interpolation and Boltzmann transport, 4 runs (11 atoms, 14 bands): from 3 s (164 irreducible k-points) to 8 s (1,214 irreducible k-points) on 4 vCPUs (AMD EPYC), summing to 20 s.", "BoltzTraP2, band interpolation and Boltzmann transport (11 atoms, 14 bands, 3,740 irreducible k-points): 42 s on 32 vCPUs (Intel Xeon).", "Together these used 5.8 vCPU-hours."]}}